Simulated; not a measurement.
{"formula": "VRh2Cu", "space_group": "P4/mmm", "property": "Bader charges", "method": {"name": "r²SCAN, with Bader's analysis of the density", "program": "our DFT code", "known_error": "In our tests on over 100 crystals, our DFT code's and VASP's mean charges of an element differed by 0.01 e in the median, and by about 0.3 e at most, in perchlorates, where our DFT code's match a calculation with all the electrons."}, "notes": ["A Bader charge is not an oxidation state: in a salt it's usually smaller, and in an alloy it also counts how the atoms share the space.", "Our own script averages the atoms' charges, and gives any maximum of the density on a bond between two like atoms of a non-metal or metalloid to those atoms.", "Electrons between the atoms, as in an electride, count as an atom's unless the density has a maximum there."], "caution": "The crystal's structure or ground state is in some doubt; see the notes after the results.", "structure": {"cell": {"a": 3.888, "c": 3.43}, "sites": [["V", "1a", 0, 0, 0], ["Rh", "2e", 0, 0.5, 0.5], ["Cu", "1c", 0.5, 0.5, 0]], "relaxed_in": "r²SCAN", "starting_structure": "a calculated one from the Alexandria database"}, "values": {"mean_charges_e": {"V": 1.26, "Rh": -0.63, "Cu": 0.0}, "mean_basin_volumes_Å3": {"V": 9.3, "Rh": 15.8, "Cu": 10.9}}, "ground_state": {"method": "r²SCAN", "program": "our DFT code", "energy_above_hull_meV_per_atom": 51, "magnetic_order": "ferromagnetic", "kind_of_order_is_decided_in_this_method": false}, "notes_on_the_results": {"notes": ["The remaining notes are on the crystal's structure and ground state.", "The crystal lies 51 meV per atom above another structure of this formula, one from Alexandria in space group Pmmn.", "The magnetic order is undecided, since the lowest states are too close to rank with confidence. DFT often gives a metal weak moments that the real one lacks, so this one's may not be real."]}, "run_times": {"this_property": ["Our DFT code, r²SCAN single point with Bader charges (4 atoms, 4,000 k-points, spin-polarised): 2.2 min on 4 vCPUs (Intel Xeon)."]}}